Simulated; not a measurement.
{"formula": "CsNiF3", "space_group": "R-3m", "property": "magnetic ground state among collinear orders", "method": {"name": "r²SCAN+U (U = 2.4 eV on Ni)", "program": "dft", "known_error": "On oxides and halides with a U in our tests, it told rightly whether a magnet has a net moment or is an antiferromagnet in 158 of 184, missed measured ordered moments by 0.3 μB on average, and gave an order to 10 of 11 that really have none. Its competing phases and elements may have used one too. Put on one zero, their energies agreed within 0.13 meV per atom in nine of ten, but about one magnetic run in fifty ended in another state."}, "notes": ["The moments are spins alone, and a site's is that within a sphere whose radius is about 0.4 of its atom's shortest bond.", "A label such as Ni1 counts that element's sites, in the structure's order.", "In our tests on five chlorides and bromides, the gap in r²SCAN with a U was up to 1.5 eV too narrow. We have tested no fluoride, whose gap may be several eV too narrow."], "caution": "Some of these results are doubtful; see the notes after them.", "structure": {"cell": {"a": 6.149, "c": 22.292}, "sites": [["Cs", "3a", 0, 0, 0], ["Cs", "6c", 0, 0, 0.2147], ["Ni", "3b", 0, 0, 0.5], ["Ni", "6c", 0, 0, 0.3793], ["F", "9e", 0.5, 0, 0], ["F", "18h", 0.1421, 0.8579, 0.5595]], "relaxed_in": "r²SCAN+U (U = 2.4 eV on Ni)", "starting_structure": "a calculated one from the Materials Project"}, "values": {"magnetic_order": "antiferromagnetic", "kind_of_order_is_decided_in_this_method": true, "net_moment_μB_per_formula_unit": 0.0, "site_moments_μB": {"Ni1": [1.73, -1.73], "Ni2": [1.75, -1.75], "F2": [0.07, -0.07]}, "list_of_orders": [{"order": "the ground state's order (spins opposed in none of the Ni1–Ni2 pairs at 2.69 Å and all of the Ni2–Ni2 pairs at 4.10 Å)", "energy_meV_per_magnetic_atom": -18.1}, {"order": "spins opposed in half of the Ni1–Ni2 pairs at 2.69 Å and all of the Ni2–Ni2 pairs at 4.10 Å", "energy_meV_per_magnetic_atom": -16.1}, {"order": "spins opposed in all of the Ni1–Ni2 pairs at 2.69 Å and all of the Ni2–Ni2 pairs at 4.10 Å", "energy_meV_per_magnetic_atom": -14.2}, {"order": "parallel spins", "energy_meV_per_magnetic_atom": 0}]}, "measured": ["Measured on CsNiF3 (phase not stated): saturation moment per atom 0.12 μB (4.2 K, not the form ordering near 2.7 K)."], "ground_state": {"method": "r²SCAN+U", "program": "dft", "energy_above_hull_meV_per_atom": 0}, "notes_on_the_results": {"notes": ["By their coarse meshes of k-points, the list's energies can be several meV off.", "Spins are parallel out to 2.69 Å, and opposed in all of the Ni2–Ni2 pairs at 4.10 Å and in none at 5.38 Å. The spins form (001) layers 2.0 to 2.7 Å apart, three up and three down. The pairs that F bridges at over 140° are Ni–F–Ni at 4.10 Å (180°), all opposed.", "This is the lowest state found from 12 collinear starts. The list's distances and energies, per Ni, are from rougher runs with fewer k-points, on the structure relaxed from parallel spins. With the full k-points, and relaxed only where that promised a gain, this state lies 18.1 meV per Ni below parallel spins. Relaxing this order promised next to no gain, so its structure is the one to which the parallel start relaxed. The list leaves out further states, from −12.2 up."]}}